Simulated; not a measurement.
{"material": "amorphous Zn₀.₉Hf₀.₁O₁.₁ on Ge", "family": "amorphous insulators on silicon, germanium and other cubic channels", "design": {"channel": "Ge", "host": "Zn", "guest": "Hf", "share": 0.1, "nitrogen": 0}, "what": "one periodic stack of amorphous Zn₀.₉Hf₀.₁O₁.₁ and Ge(001), with two interfaces", "formula": "Hf8Zn70Ge88O102", "method": "A stack is periodic, with two abrupt interfaces on Ge(001), and has no native oxide, interlayer, hydrogen or fixed charge. The insulator has just enough extra anions to take the electrons of the faces' cut bonds. The insulator was melted and quenched between the faces by the learned potential PET-MAD, with every mass set to 25 u, under restraints that keep the channel whole, its back bonds free of anions, the anions apart and the film unpolarised. Then r²SCAN relaxed it for up to about eight steps at one k-point, with the channel's inner planes held, and lined up the two sides by the potentials at their atoms. The insulator's edges are medians over 6 cells of the glass alone, which PET-MAD quenched and r²SCAN relaxed. They are from PBE0 with 1/ε∞ of exact exchange, in one snapshot of PET-MAD's zero-point and 300 K vibrations. The channel's edges are HSE06's at r²SCAN's lattice, with the valence edge raised as spin–orbit coupling raises r²SCAN's. The code is our DFT code, but for the channel's lattice and spin–orbit shift and the glass's ε∞, which are VASP's.", "check_against_measurements": {"summary": "This method failed its check, against internal photoemission from one group on 12 channels and photoemission from seven groups on silicon. Between channels, a change in the insulator's conduction edge over the channel's valence edge was 0.68 eV off (root mean square), where 0.5 was allowed and predicting no change gives 0.70. A change of insulator was 0.69 eV off for electrons, against 0.64, and 0.87 for holes, against 0.92. Without silica, both were about twice as far off as predicting no change. Against internal photoemission, the conduction edges of insulators other than silica lay 0.5 eV too low on silicon, on average, and 0.5 eV too high on germanium. Barriers for holes were 0.7 eV too high on average, and Al₂O₃'s and HfO₂'s on silicon 0.9 to 2.3 eV too high. Nine of the alloy channels weren't compared, SiGe among them. The channel's gap, which the barrier for electrons subtracts, is unchecked, as are the density, the permittivity and the bonds.", "properties": {}}, "caveats": ["The potential feels no long-range field, and it sets where the ions near the interface end up, and so the interface's dipole. Melting eight pairs again in r²SCAN moved their mean barriers by up to 0.7 eV, and the standard errors leave that out.", "A stack has a gap if r²SCAN gives it over 0.3 eV at its one k-point. The others are averaged in, and the mean is unsound if they are the majority.", "By our own rule, a cell is partly crystallised if its cations' strongest Bragg peak is over half a perfect crystal's. Glassy ones have 0.15 to 0.4 of it, and some lie between.", "The hybrid's gaps of these glasses can miss those of real films by about 2 eV either way. Silica's is 9.9 eV against a measured 8.9 (Afanas'ev and Stesmans, 2000)."], "this_stack": {"electron_barrier_ev": 0.435, "hole_barrier_ev": 2.326, "r2scan_gap_at_one_k_point_ev": 0.816}, "mean_of_all_stacks": {"electron_barrier_ev": 0.421, "hole_barrier_ev": 2.34, "percent_with_a_gap": 80.0}, "partly_crystallised": false, "strongest_bragg_peak_of_the_cations": 0.124, "mean_atom_of_the_channel_faces": {"bonds_to_insulator_anions": 2.062, "bonds_to_insulator_cations": 0.125, "bonds_along_the_face": 0.0, "share_with_under_four_bonds": 0.0}, "largest_force_left_ev_angstrom": 0.105, "quench_ps": 15.9, "structure_from_learned_potential": {"lattice_angstrom": [[11.361, 0.0, 0.0], [0.0, 11.361, 0.0], [0.0, 0.0, 34.944]], "sites_fractional": [["Ge", 0.97, 0.0057, 0.4123], ["Ge", 0.2637, 0.2732, 0.4077], ["Ge", 0.0303, 0.5229, 0.4063], ["Ge", 0.227, 0.744, 0.4058], ["Ge", 0.5264, 0.027, 0.4056], ["Ge", 0.7443, 0.2446, 0.4055], ["Ge", 0.4638, 0.4941, 0.4082], ["Ge", 0.77, 0.7851, 0.4111], ["Ge", 0.1298, 0.3809, 0.3645], ["Ge", 0.3768, 0.1326, 0.3678], ["Ge", 0.1165, 0.8922, 0.3703], ["Ge", 0.3669, 0.6337, 0.365], ["Ge", 0.6216, 0.3876, 0.3701], ["Ge", 0.8742, 0.1312, 0.3641], ["Ge", 0.6315, 0.8796, 0.3663], ["Ge", 0.8764, 0.6345, 0.3709], ["Ge", 0.0037, 0.2538, 0.3255], ["Ge", 0.2514, 0.0039, 0.3278], ["Ge", 0.0008, 0.7556, 0.3277], ["Ge", 0.2525, 0.5029, 0.3239], ["Ge", 0.5033, 0.2561, 0.3268], ["Ge", 0.7514, 0.0027, 0.3244], ["Ge", 0.5026, 0.7533, 0.3266], ["Ge", 0.7527, 0.5062, 0.3285], ["Ge", 0.125, 0.125, 0.2845], ["Ge", 0.375, 0.375, 0.2845], ["Ge", 0.125, 0.625, 0.2845], ["Ge", 0.375, 0.875, 0.2845], ["Ge", 0.625, 0.125, 0.2845], ["Ge", 0.875, 0.375, 0.2845], ["Ge", 0.625, 0.625, 0.2845], ["Ge", 0.875, 0.875, 0.2845], ["Ge", 0.0, 0.0, 0.2438], ["Ge", 0.25, 0.25, 0.2438], ["Ge", 0.0, 0.5, 0.2438], ["Ge", 0.25, 0.75, 0.2438], ["Ge", 0.5, 0.0, 0.2438], ["Ge", 0.75, 0.25, 0.2438], ["Ge", 0.5, 0.5, 0.2438], ["Ge", 0.75, 0.75, 0.2438], ["Ge", 0.125, 0.375, 0.2032], ["Ge", 0.375, 0.125, 0.2032], ["Ge", 0.125, 0.875, 0.2032], ["Ge", 0.375, 0.625, 0.2032], ["Ge", 0.625, 0.375, 0.2032], ["Ge", 0.875, 0.125, 0.2032], ["Ge", 0.625, 0.875, 0.2032], ["Ge", 0.875, 0.625, 0.2032], ["Ge", 0.0, 0.25, 0.1626], ["Ge", 0.25, 0.0, 0.1626], ["Ge", 0.0, 0.75, 0.1626], ["Ge", 0.25, 0.5, 0.1626], ["Ge", 0.5, 0.25, 0.1626], ["Ge", 0.75, 0.0, 0.1626], ["Ge", 0.5, 0.75, 0.1626], ["Ge", 0.75, 0.5, 0.1626], ["Ge", 0.125, 0.125, 0.1219], ["Ge", 0.375, 0.375, 0.1219], ["Ge", 0.125, 0.625, 0.1219], ["Ge", 0.375, 0.875, 0.1219], ["Ge", 0.625, 0.125, 0.1219], ["Ge", 0.875, 0.375, 0.1219], ["Ge", 0.625, 0.625, 0.1219], ["Ge", 0.875, 0.875, 0.1219], ["Ge", 0.9977, 0.0031, 0.0795], ["Ge", 0.2502, 0.2499, 0.0817], ["Ge", 0.9951, 0.5034, 0.081], ["Ge", 0.2535, 0.7463, 0.0817], ["Ge", 0.4996, 0.0006, 0.0824], ["Ge", 0.7492, 0.2554, 0.0791], ["Ge", 0.5061, 0.4976, 0.0795], ["Ge", 0.7543, 0.7468, 0.0791], ["Ge", 0.1271, 0.3789, 0.0435], ["Ge", 0.3737, 0.1238, 0.0421], ["Ge", 0.1234, 0.8688, 0.0429], ["Ge", 0.3825, 0.6258, 0.0401], ["Ge", 0.6391, 0.3895, 0.0349], ["Ge", 0.877, 0.1329, 0.0372], ["Ge", 0.6286, 0.8823, 0.0421], ["Ge", 0.8686, 0.6132, 0.0354], ["Ge", 0.0059, 0.2687, 0.9988], ["Ge", 0.2705, 0.9709, 0.005], ["Ge", 0.0188, 0.7315, 0.0002], ["Ge", 0.2315, 0.5208, 0.0032], ["Ge", 0.5064, 0.2443, 0.0036], ["Ge", 0.7218, 0.0316, 0.0005], ["Ge", 0.4969, 0.7687, 0.0012], ["Ge", 0.796, 0.4666, 0.9781], ["O", 0.9733, 0.7862, 0.955], ["Zn", 0.806, 0.8149, 0.8476], ["Zn", 0.3122, 0.8233, 0.6894], ["O", 0.7975, 0.0991, 0.767], ["O", 0.8212, 0.185, 0.8485], ["O", 0.2699, 0.1727, 0.9034], ["Zn", 0.4929, 0.2683, 0.546], ["Zn", 0.0239, 0.8669, 0.633], ["Zn", 0.4915, 0.3378, 0.6969], ["Zn", 0.2134, 0.9832, 0.5563], ["Zn", 0.588, 0.1236, 0.4786], ["O", 0.6168, 0.1414, 0.9852], ["O", 0.3007, 0.921, 0.7343], ["Zn", 0.0818, 0.6801, 0.6755], ["O", 0.9645, 0.0211, 0.6272], ["O", 0.3536, 0.9643, 0.8098], ["Zn", 0.0419, 0.1673, 0.6406], ["O", 0.1245, 0.5176, 0.6698], ["Zn", 0.2454, 0.5771, 0.9187], ["O", 0.1201, 0.8469, 0.8005], ["Zn", 0.044, 0.373, 0.923], ["O", 0.0814, 0.5436, 0.8128], ["O", 0.2587, 0.3999, 0.597], ["O", 0.9717, 0.2732, 0.7922], ["Zn", 0.8162, 0.0794, 0.6563], ["O", 0.5219, 0.5082, 0.8125], ["Zn", 0.6102, 0.2456, 0.9308], ["O", 0.2974, 0.7891, 0.4481], ["Zn", 0.7987, 0.6085, 0.6379], ["O", 0.5455, 0.7599, 0.7591], ["O", 0.7472, 0.1889, 0.6201], ["Zn", 0.8583, 0.9648, 0.7383], ["O", 0.6503, 0.5559, 0.7372], ["O", 0.0899, 0.3346, 0.7266], ["Zn", 0.9363, 0.9838, 0.5729], ["O", 0.6917, 0.756, 0.4511], ["Zn", 0.6028, 0.6802, 0.4876], ["O", 0.7763, 0.6788, 0.8154], ["O", 0.2562, 0.1543, 0.7568], ["O", 0.565, 0.2583, 0.8068], ["Zn", 0.8481, 0.3167, 0.6391], ["O", 0.9289, 0.7324, 0.6536], ["O", 0.0825, 0.3135, 0.5098], ["O", 0.3185, 0.6607, 0.5792], ["Zn", 0.6401, 0.6283, 0.8426], ["O", 0.3323, 0.7114, 0.9069], ["O", 0.5861, 0.1135, 0.8946], ["Zn", 0.9909, 0.2824, 0.5555], ["O", 0.1753, 0.8094, 0.6546], ["Zn", 0.4908, 0.6759, 0.9069], ["Zn", 0.4518, 0.0412, 0.7038], ["O", 0.4461, 0.9257, 0.8981], ["Zn", 0.5405, 0.6539, 0.7086], ["Zn", 0.7606, 0.2057, 0.5626], ["Hf", 0.0551, 0.8983, 0.8543], ["Hf", 0.3599, 0.8344, 0.8497], ["Zn", 0.9684, 0.6741, 0.743], ["O", 0.8447, 0.4661, 0.6654], ["O", 0.193, 0.2257, 0.4495], ["O", 0.5645, 0.733, 0.9573], ["Zn", 0.0844, 0.4961, 0.4962], ["Zn", 0.9269, 0.5977, 0.8354], ["O", 0.3103, 0.6963, 0.8155], ["O", 0.4879, 0.0061, 0.4544], ["O", 0.3212, 0.4395, 0.8785], ["Zn", 0.7373, 0.3208, 0.4958], ["Zn", 0.6235, 0.9511, 0.9095], ["Zn", 0.1679, 0.6842, 0.7875], ["O", 0.0773, 0.315, 0.8698], ["O", 0.9714, 0.7404, 0.8679], ["O", 0.3693, 0.3783, 0.4243], ["O", 0.7135, 0.1171, 0.5137], ["O", 0.3429, 0.2424, 0.83], ["Zn", 0.9866, 0.4516, 0.6984], ["Hf", 0.4531, 0.373, 0.8446], ["O", 0.1371, 0.6674, 0.7322], ["Zn", 0.4427, 0.7774, 0.5611], ["Zn", 0.1909, 0.1965, 0.8513], ["O", 0.1329, 0.6302, 0.4242], ["Zn", 0.5301, 0.4522, 0.4932], ["O", 0.9916, 0.5958, 0.5291], ["O", 0.0807, 0.2333, 0.9553], ["O", 0.8483, 0.4689, 0.8605], ["O", 0.77, 0.9644, 0.6906], ["Zn", 0.7178, 0.6966, 0.7626], ["Zn", 0.7158, 0.702, 0.931], ["O", 0.4547, 0.2725, 0.9564], ["Zn", 0.8, 0.8021, 0.6847], ["O", 0.9189, 0.5163, 0.7454], ["O", 0.5895, 0.3992, 0.658], ["O", 0.007, 0.4449, 0.4491], ["O", 0.3427, 0.9087, 0.5837], ["O", 0.2143, 0.8866, 0.8783], ["Zn", 0.7278, 0.7719, 0.5739], ["Hf", 0.2251, 0.2013, 0.5104], ["O", 0.6674, 0.7029, 0.6687], ["O", 0.0065, 0.9982, 0.901], ["Zn", 0.7224, 0.4497, 0.8956], ["O", 0.3407, 0.4092, 0.7179], ["O", 0.6276, 0.5915, 0.8956], ["Zn", 0.9761, 0.2024, 0.7324], ["Zn", 0.2868, 0.2304, 0.6055], ["O", 0.6411, 0.1314, 0.4213], ["O", 0.9812, 0.0891, 0.4561], ["O", 0.1364, 0.6346, 0.9839], ["O", 0.8944, 0.9416, 0.8273], ["Zn", 0.6475, 0.1692, 0.7593], ["O", 0.9168, 0.2068, 0.6811], ["O", 0.4509, 0.1747, 0.6001], ["O", 0.5807, 0.3435, 0.8808], ["O", 0.0864, 0.5311, 0.9059], ["Zn", 0.0046, 0.2719, 0.4589], ["O", 0.3837, 0.6708, 0.6925], ["O", 0.5191, 0.7524, 0.8468], ["Zn", 0.1576, 0.4665, 0.8559], ["Zn", 0.3154, 0.3229, 0.9276], ["Hf", 0.1838, 0.9933, 0.7731], ["Zn", 0.4536, 0.8995, 0.7657], ["Zn", 0.1267, 0.4053, 0.6297], ["Hf", 0.9189, 0.1071, 0.8084], ["O", 0.7476, 0.8378, 0.8983], ["O", 0.4584, 0.7661, 0.506], ["O", 0.3432, 0.3131, 0.5266], ["O", 0.3801, 0.8671, 0.9858], ["O", 0.7505, 0.978, 0.9548], ["O", 0.6332, 0.3156, 0.7319], ["O", 0.4044, 0.1924, 0.6895], ["Zn", 0.2374, 0.7824, 0.6041], ["Zn", 0.8394, 0.5315, 0.5334], ["O", 0.8289, 0.5839, 0.9443], ["O", 0.1028, 0.0681, 0.8256], ["Zn", 0.3739, 0.91, 0.4816], ["O", 0.4521, 0.9275, 0.6628], ["Zn", 0.0297, 0.4228, 0.7747], ["O", 0.1874, 0.1523, 0.5661], ["O", 0.2157, 0.9884, 0.9584], ["O", 0.0212, 0.0404, 0.7517], ["Zn", 0.3432, 0.6561, 0.4803], ["Zn", 0.9986, 0.746, 0.5482], ["O", 0.8421, 0.3584, 0.5365], ["Zn", 0.92, 0.3272, 0.8459], ["Hf", 0.2507, 0.2615, 0.7105], ["Zn", 0.4139, 0.0923, 0.897], ["O", 0.2427, 0.5479, 0.5056], ["O", 0.8748, 0.892, 0.4286], ["O", 0.9392, 0.3947, 0.9746], ["Zn", 0.6377, 0.4941, 0.5668], ["O", 0.2769, 0.0285, 0.5055], ["O", 0.8616, 0.8433, 0.5555], ["Zn", 0.2653, 0.5565, 0.7049], ["O", 0.5801, 0.8195, 0.5906], ["O", 0.6837, 0.541, 0.5081], ["O", 0.5158, 0.0588, 0.755], ["Zn", 0.4079, 0.1449, 0.7899], ["O", 0.4817, 0.5064, 0.5448], ["O", 0.7566, 0.6026, 0.5846], ["Zn", 0.8639, 0.0812, 0.4952], ["O", 0.4807, 0.5642, 0.4542], ["O", 0.0958, 0.8602, 0.5752], ["O", 0.2762, 0.4604, 0.9587], ["O", 0.9233, 0.1245, 0.5459], ["Zn", 0.1241, 0.0913, 0.9262], ["O", 0.627, 0.325, 0.5718], ["Zn", 0.5647, 0.8126, 0.6446], ["Zn", 0.975, 0.6534, 0.9179], ["Zn", 0.6561, 0.2016, 0.8509], ["Zn", 0.7072, 0.4419, 0.6979], ["Zn", 0.5863, 0.2695, 0.6235], ["Zn", 0.8874, 0.9183, 0.929], ["Zn", 0.3041, 0.8688, 0.9297], ["Hf", 0.3153, 0.5024, 0.5553], ["O", 0.8484, 0.7885, 0.7407], ["Zn", 0.4626, 0.6645, 0.7958], ["O", 0.7208, 0.3704, 0.9452], ["O", 0.8204, 0.2806, 0.4481], ["O", 0.568, 0.2909, 0.4911], ["O", 0.9973, 0.3142, 0.6095], ["Zn", 0.4321, 0.0145, 0.6142], ["O", 0.1902, 0.2339, 0.6555], ["Zn", 0.6018, 0.4243, 0.7718]]}, "structure_after_r2scan": {"lattice_angstrom": [[11.361, 0.0, 0.0], [0.0, 11.361, 0.0], [0.0, 0.0, 34.944]], "sites_fractional": [["Ge", 0.9678, 0.0002, 0.4097], ["Ge", 0.2619, 0.2691, 0.4059], ["Ge", 0.0277, 0.5166, 0.4048], ["Ge", 0.2246, 0.7368, 0.4039], ["Ge", 0.5215, 0.0223, 0.4033], ["Ge", 0.7397, 0.238, 0.4027], ["Ge", 0.4613, 0.4887, 0.4068], ["Ge", 0.7669, 0.7803, 0.4094], ["Ge", 0.1279, 0.377, 0.3635], ["Ge", 0.3743, 0.1299, 0.3664], ["Ge", 0.1168, 0.8883, 0.3698], ["Ge", 0.3658, 0.6294, 0.364], ["Ge", 0.6199, 0.3854, 0.3695], ["Ge", 0.8719, 0.1275, 0.3624], ["Ge", 0.6285, 0.8752, 0.3656], ["Ge", 0.8746, 0.6301, 0.3707], ["Ge", 0.0018, 0.2514, 0.3242], ["Ge", 0.2494, 0.0012, 0.3265], ["Ge", 0.999, 0.7531, 0.3273], ["Ge", 0.2506, 0.5, 0.323], ["Ge", 0.502, 0.2544, 0.3261], ["Ge", 0.7482, 0.9991, 0.3235], ["Ge", 0.5006, 0.7506, 0.3254], ["Ge", 0.7513, 0.5043, 0.3276], ["Ge", 0.125, 0.125, 0.2845], ["Ge", 0.375, 0.375, 0.2845], ["Ge", 0.125, 0.625, 0.2845], ["Ge", 0.375, 0.875, 0.2845], ["Ge", 0.625, 0.125, 0.2845], ["Ge", 0.875, 0.375, 0.2845], ["Ge", 0.625, 0.625, 0.2845], ["Ge", 0.875, 0.875, 0.2845], ["Ge", 0.0, 0.0, 0.2438], ["Ge", 0.25, 0.25, 0.2438], ["Ge", 0.0, 0.5, 0.2438], ["Ge", 0.25, 0.75, 0.2438], ["Ge", 0.5, 0.0, 0.2438], ["Ge", 0.75, 0.25, 0.2438], ["Ge", 0.5, 0.5, 0.2438], ["Ge", 0.75, 0.75, 0.2438], ["Ge", 0.125, 0.375, 0.2032], ["Ge", 0.375, 0.125, 0.2032], ["Ge", 0.125, 0.875, 0.2032], ["Ge", 0.375, 0.625, 0.2032], ["Ge", 0.625, 0.375, 0.2032], ["Ge", 0.875, 0.125, 0.2032], ["Ge", 0.625, 0.875, 0.2032], ["Ge", 0.875, 0.625, 0.2032], ["Ge", 0.0, 0.25, 0.1626], ["Ge", 0.25, 0.0, 0.1626], ["Ge", 0.0, 0.75, 0.1626], ["Ge", 0.25, 0.5, 0.1626], ["Ge", 0.5, 0.25, 0.1626], ["Ge", 0.75, 0.0, 0.1626], ["Ge", 0.5, 0.75, 0.1626], ["Ge", 0.75, 0.5, 0.1626], ["Ge", 0.125, 0.125, 0.1219], ["Ge", 0.375, 0.375, 0.1219], ["Ge", 0.125, 0.625, 0.1219], ["Ge", 0.375, 0.875, 0.1219], ["Ge", 0.625, 0.125, 0.1219], ["Ge", 0.875, 0.375, 0.1219], ["Ge", 0.625, 0.625, 0.1219], ["Ge", 0.875, 0.875, 0.1219], ["Ge", 0.9996, 0.9992, 0.0801], ["Ge", 0.2516, 0.2468, 0.0821], ["Ge", 0.9958, 0.5017, 0.0814], ["Ge", 0.254, 0.744, 0.0817], ["Ge", 0.4999, 0.9982, 0.0824], ["Ge", 0.7506, 0.2521, 0.0792], ["Ge", 0.507, 0.4965, 0.0794], ["Ge", 0.7562, 0.7435, 0.0795], ["Ge", 0.1252, 0.3728, 0.0441], ["Ge", 0.3686, 0.1154, 0.0416], ["Ge", 0.1205, 0.862, 0.0424], ["Ge", 0.3794, 0.6193, 0.0393], ["Ge", 0.6344, 0.3797, 0.0345], ["Ge", 0.8753, 0.124, 0.0375], ["Ge", 0.6271, 0.8753, 0.0424], ["Ge", 0.8658, 0.6053, 0.0352], ["Ge", 0.0043, 0.259, 0.0002], ["Ge", 0.2681, 0.96, 0.0044], ["Ge", 0.0163, 0.7206, 0.0007], ["Ge", 0.2278, 0.5108, 0.0027], ["Ge", 0.503, 0.2329, 0.0044], ["Ge", 0.7196, 0.0221, 0.0007], ["Ge", 0.4952, 0.7621, 0.0014], ["Ge", 0.7881, 0.4483, 0.9788], ["O", 0.9674, 0.77, 0.9551], ["Zn", 0.7947, 0.7905, 0.8482], ["Zn", 0.2991, 0.7945, 0.6887], ["O", 0.7825, 0.0692, 0.7684], ["O", 0.8103, 0.1613, 0.8492], ["O", 0.2622, 0.1542, 0.9039], ["Zn", 0.489, 0.2696, 0.5401], ["Zn", 0.0141, 0.8428, 0.6327], ["Zn", 0.4802, 0.3064, 0.6959], ["Zn", 0.204, 0.9646, 0.5548], ["Zn", 0.5802, 0.1179, 0.4755], ["O", 0.6135, 0.1309, 0.986], ["O", 0.289, 0.8968, 0.7332], ["Zn", 0.0698, 0.653, 0.6751], ["O", 0.9541, 0.9964, 0.6274], ["O", 0.3408, 0.9384, 0.8094], ["Zn", 0.0297, 0.1442, 0.6403], ["O", 0.1133, 0.4908, 0.6693], ["Zn", 0.2427, 0.5536, 0.9164], ["O", 0.1076, 0.8221, 0.8007], ["Zn", 0.037, 0.354, 0.9237], ["O", 0.069, 0.5187, 0.8123], ["O", 0.2434, 0.3795, 0.5939], ["O", 0.9585, 0.248, 0.7923], ["Zn", 0.8042, 0.0534, 0.6561], ["O", 0.5106, 0.4835, 0.8125], ["Zn", 0.6033, 0.2269, 0.9313], ["O", 0.2956, 0.7757, 0.4467], ["Zn", 0.7915, 0.5831, 0.6395], ["O", 0.5334, 0.7327, 0.7589], ["O", 0.7357, 0.1612, 0.6192], ["Zn", 0.8458, 0.9383, 0.7385], ["O", 0.6377, 0.5271, 0.7375], ["O", 0.0774, 0.3086, 0.7265], ["Zn", 0.9261, 0.9607, 0.5728], ["O", 0.6921, 0.754, 0.4504], ["Zn", 0.5999, 0.6846, 0.4872], ["O", 0.7647, 0.6555, 0.8155], ["O", 0.2424, 0.129, 0.7566], ["O", 0.5544, 0.2357, 0.8067], ["Zn", 0.8344, 0.2905, 0.6381], ["O", 0.9182, 0.7081, 0.654], ["O", 0.0726, 0.2944, 0.508], ["O", 0.3135, 0.6401, 0.5776], ["Zn", 0.6291, 0.602, 0.8427], ["O", 0.3269, 0.6914, 0.9073], ["O", 0.5763, 0.0941, 0.8955], ["Zn", 0.9838, 0.2604, 0.5543], ["O", 0.1642, 0.7802, 0.6531], ["Zn", 0.4876, 0.6635, 0.9072], ["Zn", 0.425, 0.0088, 0.7052], ["O", 0.4373, 0.9048, 0.897], ["Zn", 0.5285, 0.6258, 0.7087], ["Zn", 0.752, 0.1815, 0.5619], ["Hf", 0.0448, 0.875, 0.8548], ["Hf", 0.3495, 0.8099, 0.8499], ["Zn", 0.9567, 0.649, 0.7431], ["O", 0.8329, 0.4379, 0.6657], ["O", 0.1911, 0.2159, 0.4471], ["O", 0.5608, 0.724, 0.9573], ["Zn", 0.081, 0.4791, 0.4954], ["Zn", 0.9155, 0.575, 0.8357], ["O", 0.2984, 0.6725, 0.8155], ["O", 0.4796, 0.0005, 0.4519], ["O", 0.3098, 0.4183, 0.8778], ["Zn", 0.7404, 0.2916, 0.4938], ["Zn", 0.6146, 0.9323, 0.9103], ["Zn", 0.1561, 0.6598, 0.7871], ["O", 0.0659, 0.2918, 0.8706], ["O", 0.9609, 0.7166, 0.8683], ["O", 0.3658, 0.3748, 0.4226], ["O", 0.7108, 0.1075, 0.509], ["O", 0.332, 0.2178, 0.83], ["Zn", 0.975, 0.4238, 0.6978], ["Hf", 0.4419, 0.3496, 0.8447], ["O", 0.1256, 0.6431, 0.7317], ["Zn", 0.4338, 0.7619, 0.56], ["Zn", 0.1794, 0.1728, 0.8516], ["O", 0.1291, 0.6247, 0.4221], ["Zn", 0.5459, 0.4531, 0.4915], ["O", 0.9872, 0.5737, 0.5296], ["O", 0.0773, 0.2172, 0.957], ["O", 0.8348, 0.4449, 0.8592], ["O", 0.7581, 0.9392, 0.6908], ["Zn", 0.7055, 0.669, 0.7624], ["Zn", 0.7115, 0.6839, 0.9317], ["O", 0.4495, 0.2591, 0.9574], ["Zn", 0.7868, 0.777, 0.6847], ["O", 0.9085, 0.4912, 0.7446], ["O", 0.5783, 0.3692, 0.6571], ["O", 0.0071, 0.4351, 0.4472], ["O", 0.3315, 0.8892, 0.583], ["O", 0.2045, 0.8626, 0.8785], ["Zn", 0.7183, 0.7403, 0.5739], ["Hf", 0.2149, 0.1812, 0.5078], ["O", 0.6553, 0.6763, 0.6692], ["O", 0.9994, 0.9794, 0.901], ["Zn", 0.7134, 0.4297, 0.8962], ["O", 0.3303, 0.3821, 0.7181], ["O", 0.6224, 0.574, 0.8965], ["Zn", 0.9644, 0.1761, 0.7319], ["Zn", 0.2759, 0.2099, 0.6027], ["O", 0.636, 0.126, 0.4187], ["O", 0.9815, 0.0791, 0.4543], ["O", 0.1326, 0.6238, 0.9837], ["O", 0.8841, 0.9175, 0.8283], ["Zn", 0.6345, 0.1404, 0.7588], ["O", 0.9039, 0.1817, 0.6809], ["O", 0.4361, 0.1501, 0.6026], ["O", 0.5698, 0.3244, 0.8811], ["O", 0.0798, 0.5106, 0.9059], ["Zn", 0.0017, 0.2617, 0.4557], ["O", 0.3724, 0.6427, 0.6919], ["O", 0.509, 0.7278, 0.8466], ["Zn", 0.1445, 0.443, 0.8556], ["Zn", 0.3069, 0.3019, 0.9295], ["Hf", 0.1715, 0.968, 0.7728], ["Zn", 0.4449, 0.8733, 0.7666], ["Zn", 0.1156, 0.3789, 0.6288], ["Hf", 0.9058, 0.0822, 0.8086], ["O", 0.7395, 0.8205, 0.8991], ["O", 0.4511, 0.756, 0.5049], ["O", 0.3339, 0.2898, 0.5243], ["O", 0.3787, 0.8589, 0.9851], ["O", 0.7447, 0.9672, 0.9548], ["O", 0.621, 0.2865, 0.7313], ["O", 0.3901, 0.163, 0.6902], ["Zn", 0.2272, 0.7604, 0.6021], ["Zn", 0.833, 0.5124, 0.5337], ["O", 0.8225, 0.5659, 0.9454], ["O", 0.0928, 0.0435, 0.8254], ["Zn", 0.369, 0.898, 0.4794], ["O", 0.4373, 0.8975, 0.6627], ["Zn", 0.0168, 0.3972, 0.7745], ["O", 0.1737, 0.1333, 0.5636], ["O", 0.2087, 0.9703, 0.9581], ["O", 0.0079, 0.0146, 0.7517], ["Zn", 0.3398, 0.6415, 0.4784], ["Zn", 0.9903, 0.7243, 0.5481], ["O", 0.8343, 0.3402, 0.5356], ["Zn", 0.909, 0.303, 0.8461], ["Hf", 0.2383, 0.2366, 0.71], ["Zn", 0.4045, 0.0715, 0.8965], ["O", 0.2405, 0.5313, 0.5038], ["O", 0.8717, 0.888, 0.4257], ["O", 0.9333, 0.3796, 0.9752], ["Zn", 0.6322, 0.4696, 0.5686], ["O", 0.2646, 0.0088, 0.5032], ["O", 0.8516, 0.8176, 0.5571], ["Zn", 0.2544, 0.5279, 0.7034], ["O", 0.5709, 0.7903, 0.5908], ["O", 0.6785, 0.5502, 0.511], ["O", 0.5012, 0.0328, 0.7554], ["Zn", 0.3942, 0.1202, 0.7897], ["O", 0.4773, 0.4747, 0.5448], ["O", 0.7516, 0.5737, 0.5866], ["Zn", 0.8639, 0.0639, 0.4933], ["O", 0.4826, 0.5581, 0.4526], ["O", 0.0866, 0.8405, 0.5742], ["O", 0.2687, 0.4435, 0.9589], ["O", 0.9125, 0.1012, 0.5454], ["Zn", 0.1151, 0.0741, 0.9267], ["O", 0.6195, 0.2983, 0.5709], ["Zn", 0.5514, 0.7842, 0.6445], ["Zn", 0.9713, 0.6343, 0.9193], ["Zn", 0.6456, 0.1813, 0.8513], ["Zn", 0.6944, 0.4132, 0.6976], ["Zn", 0.5725, 0.2397, 0.6221], ["Zn", 0.8784, 0.9011, 0.929], ["Zn", 0.2948, 0.8488, 0.9297], ["Hf", 0.3091, 0.4826, 0.5538], ["O", 0.8357, 0.7622, 0.7406], ["Zn", 0.4503, 0.6381, 0.7959], ["O", 0.7168, 0.3502, 0.9452], ["O", 0.8198, 0.2716, 0.4447], ["O", 0.5691, 0.2881, 0.4871], ["O", 0.9841, 0.2893, 0.6088], ["Zn", 0.4163, 0.9922, 0.616], ["O", 0.1789, 0.2126, 0.6545], ["Zn", 0.5899, 0.3941, 0.7718]]}, "definitions": "The barrier for holes is the channel's valence edge less the insulator's, and that for electrons is the insulator's conduction edge less the channel's. By our own rule, the glass's valence edge passes over one filled level for every 20 anions, which in oxides usually puts it 0.2 to 0.7 eV under the highest, and with nitrogen can put it further. Its conduction edge passes over up to as many empty levels that are spread over fewer than ten atoms.", "run_times": ["r²SCAN and HSE06 on the channel's crystal in our DFT code (8 atoms): 44 s on 16 vCPUs (Intel Xeon).", "melt, quench and vibrations of the glass with PET-MAD, 6 runs (134 atoms): 1,139 to 3,505 s each on 4 vCPUs (AMD EPYC, Intel Xeon).", "r²SCAN relaxation of the glass in our DFT code, 6 runs (134 atoms): 157 to 312 s each on 16 vCPUs (AMD EPYC, Intel Xeon).", "levels of the glass in our DFT code, once with HSE06 and twice with dielectric-dependent PBE0, 6 runs (134 atoms): 590 to 1,061 s each on 16 vCPUs (AMD EPYC, Intel Xeon).", "melt and quench of the insulator on the channel with PET-MAD, 10 runs (268 atoms): 628 to 1,783 s each on 16 vCPUs (AMD EPYC, Intel Xeon).", "r²SCAN relaxation of the stack in our DFT code, 10 runs (268 atoms): 298 to 1,654 s each on 16 vCPUs (AMD EPYC, Intel Xeon)."]}